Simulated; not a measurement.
{"formula": "BaPtSi", "space_group": "P2_13", "property": "core-level binding energy in X-ray photoemission", "of": {"line": "Pt 4f7/2"}, "method": {"name": "HSE06 without the valence electrons' spin–orbit coupling, with a core electron lifted to the Fermi level on one atom in a supercell of 24 atoms, and the valence electrons relaxed (ΔSCF)", "program": "dft", "known_error": "In our tests without moments, this calculation in HSE06 put 15 measured lines of elements past Ti too low by 0.4 to 2.8 eV, so only differences between one element's crystals should be set against measurements."}, "notes": ["The energies are the calculation's own, with no measured line to set their scale. In the supercell, the DFT code's search for a lower state of the electrons was off. Satellites, vibrations and surfaces are left out."], "values": {"binding_energy_from_the_fermi_level_eV": 70.83, "counted_from": "the Fermi level"}, "structure": {"cell": {"a": 6.677}, "sites": [["Ba", "4a", 0.3634, 0.3634, 0.3634], ["Pt", "4a", 0.0944, 0.0944, 0.0944], ["Si", "4a", 0.6528, 0.6528, 0.6528]], "relaxed_in": "r²SCAN", "starting_structure": "a calculated one from the Materials Project"}, "ground_state": {"method": "r²SCAN", "program": "dft", "energy_above_hull_meV_per_atom": 0, "magnetic_order": "none"}, "notes_on_the_results": {"notes": ["The same calculation in plain r²SCAN gives 71.92 eV. Part of that difference is the core's own, and alike in all of the element's crystals."]}, "run_times": {"this_property": ["HSE06 single point (12 atoms, 128 k-points): 82 s on 16 vCPUs (AMD EPYC).", "HSE06 ΔSCF core-level binding energy from a ground state and a spin-polarised core-hole run (24 atoms, 4×4×4 k-mesh): 10 min on 32 vCPUs (AMD EPYC).", "r²SCAN single point (12 atoms, 128 k-points): 13 s on 4 vCPUs (AMD EPYC).", "r²SCAN ΔSCF core-level binding energy from a ground state and a spin-polarised core-hole run (24 atoms, 4×4×4 k-mesh): 33 s on 16 vCPUs (AMD EPYC).", "Together these used 5.9 vCPU-hours."]}}